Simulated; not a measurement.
{"formula": "LaRhPt2Ga4", "space_group": "R-3m", "property": "Bader charges", "method": {"name": "r²SCAN, with Bader's analysis of the density", "program": "our DFT code", "known_error": "In our tests on over 100 crystals, our DFT code's and VASP's mean charges of an element differed by 0.01 e in the median, and by about 0.3 e at most, in perchlorates, where our DFT code's match a calculation with all the electrons."}, "notes": ["Sites are numbered by element in the order of the structure's list, and are given only where an element's atoms differ by 0.05 e or more.", "A Bader charge is not an oxidation state: in a salt it's usually smaller, and in an alloy it also counts how the atoms share the space.", "Our own script averages the atoms' charges, and gives any maximum of the density on a bond between two like atoms of a non-metal or metalloid to those atoms.", "Electrons between the atoms, as in an electride, count as an atom's unless the density has a maximum there.", "The values leave out spin–orbit coupling."], "values": {"mean_charges_e": {"La": 1.53, "Rh": -0.55, "Pt": -1.24, "Ga": 0.38}, "charges_of_unlike_sites_e": {"Ga1": 0.71, "Ga2": 0.04}, "mean_basin_volumes_Å3": {"La": 23.2, "Rh": 16.1, "Pt": 22.7, "Ga": 14.4}}, "structure": {"cell": {"a": 4.259, "c": 27.167}, "sites": [["La", "3a", 0, 0, 0], ["Rh", "3b", 0, 0, 0.5], ["Pt", "6c", 0, 0, 0.2323], ["Ga", "6c", 0, 0, 0.1337], ["Ga", "6c", 0, 0, 0.4035]], "relaxed_in": "r²SCAN", "starting_structure": "a calculated one from the Alexandria database"}, "ground_state": {"method": "r²SCAN", "program": "our DFT code", "energy_above_hull_meV_per_atom": 106, "magnetic_order": "none"}, "run_times": {"this_property": ["Our DFT code, r²SCAN single point with Bader charges (8 atoms, 722 k-points): 31 s on 4 vCPUs (Intel Xeon)."]}}